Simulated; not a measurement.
{"formula": "Ca2Au4Zn3Al", "space_group": "P-4m2", "property": "relaxed structure and formation energy", "method": {"name": "r²SCAN", "program": "our DFT code", "known_error": "On alloys and other crystals with few anions or none in our tests, it missed measured formation enthalpies by 0.05 eV per atom and volumes by 1.5% on average. Its competing phases and elements may have used any of our builds. Put on one zero, their energies agreed within 0.13 meV per atom in nine of ten, but about one magnetic run in fifty ended in another state."}, "notes": ["A learned potential took the relaxation's first steps, and DFT finished it. No distortion of lower symmetry was looked for, except any that an order of spins or orbitals brings, so the crystal may be unstable against one.", "The values with spin–orbit coupling rest on a further run, with no atom moved. All the others leave it out. In our tests on six compounds, our DFT code and VASP differed by 0.01 eV per atom on average in the coupling's effect on the formation energy.", "The hull is built from a list of measured and predicted phases of these elements, in the same method. Most of those were relaxed by a learned potential and then loosely by DFT, which in a few left the potential's cell as it was.", "In our tests the cohesive energies of 22 transition metals missed by 0.4 eV per atom on average, and a compound carries its elements' errors in proportion.", "The states at the Fermi level are averaged over about 0.1 eV.", "A label such as Au1 counts that element's sites, in the structure's order.", "The formation energy is relative to fcc Ca, fcc Au, hcp Zn and fcc Al.", "Our list of phases has no other structure of this formula, so none was compared."], "values": {"formation_energy_eV_per_atom": -0.557, "energy_above_hull_meV_per_atom": 31, "cohesive_energy_eV_per_atom": 3.14, "band_gap_eV": 0.0, "states_at_fermi_level_per_eV_per_atom": 0.43, "unenhanced_sommerfeld_coefficient_mJ_per_K2_per_mol_of_atoms": 1.01, "density_g_per_cm3": 9.01, "volume_Å3_per_atom": 20.1, "magnetic_order": "none", "formation_energy_with_spin_orbit_eV_per_atom": -0.575, "band_gap_with_spin_orbit_eV": 0.0, "states_at_fermi_level_with_spin_orbit_per_eV_per_atom": 0.41, "dimensions_of_bonding": 3, "is_polar": false, "nearest_neighbours_Å": {"Au–Zn": 2.51, "Au–Al": 2.59, "Ca–Zn": 3.3}, "neighbours": {"Ca": "6 Zn (4 at 3.30 and 2 at 3.49 Å), 8 Au (4 at 3.34 and 4 at 3.38 Å) and 2 Al at 3.49 Å", "Au1 and Au2": "4 Zn at 2.58 Å, 4 Au at 3.07 Å and 4 Ca at 3.38 Å [distorted cuboctahedron]", "Au3": "3 Zn (1 at 2.51 and 2 at 2.59 Å), 2 Al at 2.59 Å and 4 Ca at 3.34 Å", "Zn1": "4 Au at 2.59 Å, 4 Al at 3.07 Å and 4 Ca at 3.49 Å [distorted cuboctahedron]", "Zn2": "5 Au (1 at 2.51 and 4 at 2.58 Å) and 4 Ca at 3.30 Å", "Al": "4 Au at 2.59 Å, 4 Zn at 3.07 Å and 4 Ca at 3.49 Å [distorted cuboctahedron]"}, "lowest_mixture_of_other_formulas": [{"formula": "CaAu2Al", "space_group": "Pnma", "share_of_atoms": 0.4, "formation_energy_eV_per_atom": -0.745, "structure_is_from": "our own calculations"}, {"formula": "CaAu2Zn4", "space_group": "P4_2/mnm", "share_of_atoms": 0.35, "formation_energy_eV_per_atom": -0.439, "structure_is_from": "Alexandria"}, {"formula": "CaAu2Zn2", "space_group": "I4/mmm", "share_of_atoms": 0.25, "formation_energy_eV_per_atom": -0.547, "structure_is_from": "OQMD"}], "energy_above_that_mixture_meV_per_atom": 31}, "structure": {"cell": {"a": 4.347, "c": 10.637}, "sites": [["Ca", "2g", 0, 0.5, 0.2437], ["Au", "1a", 0, 0, 0], ["Au", "1b", 0.5, 0.5, 0], ["Au", "2g", 0, 0.5, 0.6326], ["Zn", "1c", 0.5, 0.5, 0.5], ["Zn", "2g", 0, 0.5, 0.8685], ["Al", "1d", 0, 0, 0.5]], "relaxed_in": "r²SCAN", "before_relaxation": {"source": "a calculated one from the Alexandria database", "space_group": "P-4m2", "cell": {"a": 4.531, "c": 10.184}, "sites": [["Ca", "2g", 0, 0.5, 0.243], ["Au", "1a", 0, 0, 0], ["Au", "1b", 0.5, 0.5, 0], ["Au", "2g", 0, 0.5, 0.625], ["Zn", "1c", 0.5, 0.5, 0.5], ["Zn", "2g", 0, 0.5, 0.8725], ["Al", "1d", 0, 0, 0.5]]}}, "notes_on_the_results": {"notes": ["No lower state came from starting with parallel spins."]}, "run_times": {"relaxation_and_ground_state": ["The learned potential PET-MAD, first guess at the structure, which DFT may not use (10 atoms): 12 s on 4 vCPUs (AMD EPYC).", "Our DFT code, r²SCAN single point, 5 runs (10 atoms): from 16 s (192 k-points, light settings) to 30 s (432 k-points) on 4 vCPUs (AMD EPYC), summing to 1.9 min.", "Our DFT code, r²SCAN relaxation (10 atoms, 196 k-points, 7 steps): 16 s on 16 vCPUs (AMD EPYC).", "Our DFT code, r²SCAN single point with band energies (10 atoms, 256 k-points, bands at 121 k-points): 13 s on 16 vCPUs (AMD EPYC).", "Our DFT code, r²SCAN single point with density of states (10 atoms, 147 k-points, 1,176-point k-mesh for the density of states): 17 s on 16 vCPUs (AMD EPYC).", "Our DFT code, r²SCAN+SOC single point with density of states (10 atoms, 147 k-points, 1,176-point k-mesh for the density of states): 39 s on 16 vCPUs (AMD EPYC).", "Together these used 31 vCPU-minutes."]}}